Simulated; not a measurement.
{"defect": "a dangling bond on Ge, backed by three Ge", "passivant": "F", "place": "1.5 Å into the Ge from interface 2, Ge(001) under GeO₂", "stack": "GeO₂ on Ge(001)", "series": ["one dangling bond's passivants (at H101, a dangling bond on Ge, backed by three Ge) in a stack of GeO₂ on Ge(001), by the passivant", "F on the dangling bonds in a stack of GeO₂ on Ge(001)"], "model": "The clean cell has 193 atoms and is 11.4 × 11.4 Å in the plane. It repeats 18 Å of Ge and 11 Å of amorphous GeO₂, with no vacuum. In the plane the Ge has r²SCAN's lattice constant (a = 5.677 Å). The film is one small, fully bonded network of about 3.6 g/cm³, which stands in for the glass. The channel's atoms with one, two and three bonds to O number 4, 4 and 0 at interface 1, and 1, 4 and 3 at interface 2. The cell is one of 48 networks that were annealed by switching bonds under a model of springs, with six H atoms on chosen sorts of site. The learned potential PET-MAD relaxed the lowest, and r²SCAN chose among eight for a low energy, a clean gap, a small field in the channel and a usual density. The cell was aged until 47 anneals and pushes with PET-MAD proposed nothing that r²SCAN put 0.01 eV lower. r²SCAN then relaxed its atoms and its period. A real interface has many local structures, and this is only one.", "method": "Plane-wave PAW DFT in our DFT code, with waves that fade out about a cutoff of 510 eV and end at 561, the one k-point (¼, ¼, ¼) and 0.01 eV of Gaussian smearing. The meta-GGA r²SCAN and the screened hybrid HSE06 each relaxed all the atoms, at a fixed lattice. The learned potential PET-MAD, which knows no charge, relaxed 10 starts of the bare defect and 40 with the passivant, and proposed their forms. Rough neutral single points, and then the relaxed states' orbitals, suggested which charges could be stable with the Fermi level between about -1.6 and 2.0 eV on HSE06's scale below. No charge past ±4 was tried, nor past ±2 in a cell that differs from the clean one only by an O atom or an added H. r²SCAN relaxed the likeliest forms, and any that were built by rule, with the charge +1, 0 or −1 when bare and 0 with the passivant. In each charge that the passivated one held, it also relaxed any new form among the lowest two that another learned potential found from those forms and 32 or more distortions. For the passivated defect that search had two rounds, whose starts and forms are counted together, repeats included. The second had more and other distortions, and handed up to twice as many forms to r²SCAN. HSE06 relaxed the lowest of them, and further starts. Each charge's lowest state was then solved again with a free spin and a search for lower electronic states. A charge counts only if it stays at the defect, and its periodic images are removed by this study's own solution of Komsa and Pasquarello's model for layered dielectrics. The single points are only of the charges that HSE06 holds. So small a cell can't show a shallow level. A layer's band edges are calculated apart, in the same functional on a k-mesh, and lined up by the potential at its inner atoms. They are the bulk material's, and lack a thin layer's confinement, though a monolayer's are those of the lone sheet. A crystal's have r²SCAN's shift from spin–orbit coupling, which nothing else has, and a glass's lie in the tails of its bands. No energy has vibrations or temperature.", "known_errors": "Against 10 measured activation energies of H₂'s reaction with dangling bonds and of the H's loss, with zero-point terms, HSE06 was 0.35 eV off on average (16% of their size). That missed our marks, but beat predicting no change between like cases. The others' mean misses were: HISS 0.36 eV (17%), r²SCAN 0.39 eV (18%). At the Si and Ge of a channel, its barriers counted from H₂ in the gas were on average 0.33 eV too low (21%), and its energies to free an H atom 0.48 eV too high (18%). Some of the measured barriers count from H₂ dissolved in the oxide, which could move that first error by 0.1 eV (6%) either way. Those are all in Si, SiGe, SiC or SiO₂, and no other material's, passivant's or step's energy was checked. r²SCAN's anharmonic X–H stretches were on average 2.6% from 12 measured ones, some of them on free surfaces. That failed our check, as it did no better between like cases than predicting no change. Against 10 measured levels of dangling bonds at Si and SiC under SiO₂, HSE06 was 0.58 eV off on average (28% of the gap). That failed our check, as it did no better between like cases than predicting no change. On Si its +1/0 levels were on average 0.31 eV too low (28%), and its 0/−1 levels 0.13 eV too high (12%). On SiC those of a C adatom over a second-layer C, which may not be the measured centre, were 2.01 eV too high (62%). Against 46 measured levels of main-group defects in bulk crystals, placed in the middle of such stacks' channels, HSE06 gave a value for 43, and was 0.13 eV off on average (7% of the gap). That missed our marks, but beat predicting no change between like cases. Against 24 measured levels of transition metals placed likewise, HSE06 was 0.18 eV off on average (13% of the gap). That passed our check. Against 9 measured levels in insulators, which are less surely assigned, HSE06 gave a value for 7, and was 0.54 eV off on average (8% of the insulator's calculated gap), mostly too low. That missed our marks, but beat predicting no change between like cases. Against 36 measured valence offsets at insulators, HSE06 was 0.73 eV off on average (36% of their size), mostly too low. That missed our marks, but beat predicting no change between like cases. HSE06's isotropic hyperfine couplings were a median of 22% from 9 measured ones. That missed our marks, but beat predicting no change between like cases. This stack's HSE06 barrier for holes from Ge into amorphous GeO₂, as a mean over its interfaces, is 0.64 eV (16%) under the median of 3 laboratories' measurements, which span 0.9 eV. A 4×4 k-mesh moved r²SCAN's formation energies of seven defects by up to 0.03 eV (about 1%) in a stack on Si that is 12 Å wide, and a Si vacancy's by 0.18 eV (about 5%) in one of 11 Å. The search for forms had one round unless the method says two, and it can miss a lower one, above all in a glass. After one round, a harder search put some charge over 0.1 eV lower in r²SCAN in 18 of 70 random defects, by 0.55 eV on average (19% of those formation energies) and up to 1.3. After two, a third round did so in 8 of 50 others, by 0.47 eV on average (23% of those formation energies) and up to 1.0. A state with fewer than two unpaired electrons had our DFT code's light search for lower electronic states, and its standard one lowered none of 180 such states. In 139 defects, VASP's r²SCAN levels on the same structures differed by 0.02 eV on average (0.8% of the first layer's HSE06 gap). In 73 cases drawn at random, a wider search from another seed found a passivated form over 0.1 eV lower in r²SCAN for 21, by up to 3.44 eV (74% of its binding energy). In 69 cases, VASP's r²SCAN binding energy on the same structures differed by 0.03 eV on average (0.5%).", "notes": ["The stack was built round an H atom at this site, so a larger passivant may have less room than one that was there as the insulator grew.", "In each charge the search preferred forms in which the passivant stays as a cap on that atom. One with other bonds can be lower.", "The lone interstitial: In HSE06's charge +1 it brings the new bonds Ge53–F194 and Ge62–F194. In HSE06's charge −1 it makes no bond.", "Bare: At a level outside the gap of Ge, one of the two charges would in time give its carrier to those bands. It stays at the defect here, since this thin cell's gap is wider or its own atoms hold it.", "With the passivant: No other charge was run, as no form had an orbital at the defect that could take one in that range. This cell can't show a shallow level."], "conventions": "Edges, levels and orbitals count from each functional's own valence edge of Ge, where that layer comes nearest to the bare defect, though a lone interstitial inside that layer counts from the edge at its own place. A built-in field makes that edge vary with depth, which moves any energy that changes the charge. A binding energy is what it takes to remove the passivant, and a reaction energy is negative where passivation gives energy off. An energy at an edge or at mid-gap has the Fermi level there in Ge, and each defect in its lowest held charge. Atoms keep their numbers in the clean stack, added ones follow those, and z runs across the layers. Each near atom is at its periodic image nearest the defect, so a bond may cross the cell's edge. An IAO charge is an atom's charge in our DFT code's intrinsic atomic orbitals.", "band_edges_eV": {"HSE06": {"Ge": {"valence": 0.0, "conduction": 0.67}, "amorphous GeO₂": {"valence": -3.17, "conduction": 2.01}}, "HISS": {"Ge": {"valence": 0.0, "conduction": 0.93}, "amorphous GeO₂": {"valence": -3.67, "conduction": 2.62}}, "TASK": {"Ge": {"valence": 0.0, "conduction": 0.73}, "amorphous GeO₂": {"valence": -2.78, "conduction": 2.45}}, "r²SCAN": {"Ge": {"valence": 0.0, "conduction": 0.26}, "amorphous GeO₂": {"valence": -2.48, "conduction": 1.46}}, "G₀W₀ from HSE06, in the bulk crystal, on HSE06's scale, with no like correction to the defect's levels": {"known_error": "G₀W₀'s edges aren't shown to be better than the hybrids'.", "Ge": {"valence": -0.51, "conduction": 0.27}}}, "binding_energy_eV": {"against a free F atom": {"with both in charge 0": {"HSE06": 4.55, "HISS": 4.66, "r²SCAN": 4.72}, "at the valence edge": {"HSE06": 4.55, "HISS": 4.66, "r²SCAN": 4.55}, "at mid-gap": {"HSE06": 4.24, "HISS": 4.47, "r²SCAN": 4.42}, "at the conduction edge": {"HSE06": 3.9, "HISS": 4.01, "r²SCAN": 4.29}}, "against interstitial F, as found at one place 7.5 Å into the Ge": {"at the valence edge, where HSE06 gives that the charge +1": {"HSE06": 2.11, "r²SCAN": 1.83}, "at mid-gap, where HSE06 gives that the charge −1": {"HSE06": 1.68, "r²SCAN": 1.57}, "at the conduction edge, where HSE06 gives that the charge −1": {"HSE06": 1.01, "r²SCAN": 1.3}}}, "reaction_energy_at_mid-gap_eV": {"exchanging atoms with F₂ molecules": {"HSE06": -3.46, "HISS": -3.83, "r²SCAN": -3.57}, "from HF, giving off 1/2 H₂": {"HSE06": -0.56, "HISS": -0.78, "r²SCAN": -0.75}}, "effect on the gap of Ge": {"bare, it has a deep level in the gap; with the passivant, it is neutral across the gap": ["HSE06", "HISS"], "bare, it has the charge −1 across the gap, as a fixed charge or an ionised acceptor; with the passivant, it is neutral across the gap": ["r²SCAN"]}, "lowest_held_charges_as_the_Fermi_level_rises_through_that_gap": {"bare": {"HSE06": ["0", "−1"], "HISS": ["0", "−1"], "TASK": ["−1"], "r²SCAN": ["−1"]}, "passivated": {"HSE06": ["0"], "HISS": ["0"], "r²SCAN": ["0"]}}, "charge_transition_levels_eV": {"bare": {"+1/0": {"HSE06": -0.5, "HISS": -0.43}, "0/−1": {"HSE06": 0.02, "HISS": 0.27, "TASK": -0.08, "r²SCAN": -0.17}}, "passivated": "No deep level was found."}, "agreement_of_the_functionals": {"spread_of_the_binding_energy_at_mid-gap": "0.23 eV, or 5% of HSE06's binding energy", "all_give_the_reaction_with_the_elements_one_sign": true, "all_give_one_effect_on_the_gap": false}, "bare_at_mid-gap_in_HSE06": [{"charge": "−1", "net_spin_moment_mu_B": 0, "atoms": [{"atom": "Ge6", "bonds_angstrom": {"Ge16": 2.471, "Ge100": 2.473, "Ge9": 2.493}, "bond_angles_degrees": [95.8, 98.0, 103.7], "iao_charge": -0.21, "iao_charge_in_the_clean_stack": -0.02}], "largest_move_of_a_host_atom_angstrom": {"within 5 Å": 0.57, "beyond": 0.06}, "localised_orbitals": [{"eV": -0.4, "spin": "both", "filling": 1.0, "share_on_the_near_atoms": 0.59, "largest_shares": {"Ge6": 0.3, "Ge9": 0.07, "Ge16": 0.07, "Ge21": 0.05}}], "included_correction_for_periodic_images_eV": 0.05}], "passivated_in_HSE06": [{"charge": "0", "net_spin_moment_mu_B": 0, "atoms": [{"atom": "F194", "bonds_angstrom": {"Ge6": 1.776}, "iao_charge": -0.54}, {"atom": "Ge6", "bonds_angstrom": {"F194": 1.776, "Ge16": 2.418, "Ge9": 2.437, "Ge100": 2.44}, "bond_angles_degrees": [96.2, 102.5, 110.0, 110.1, 113.7, 121.0], "iao_charge": 0.44, "iao_charge_in_the_clean_stack": -0.02}], "new_bonds_angstrom": {"Ge6–F194": 1.78}, "largest_move_of_a_host_atom_angstrom": {"within 5 Å": 0.12, "beyond": 0.06}, "included_correction_for_periodic_images_eV": 0.0, "near_atoms_angstrom": {"Ge6": [-0.56, -0.66, 0.2], "F194": [0.56, 0.66, -0.2], "Ge16": [-1.98, 0.64, 1.66], "Ge9": [0.88, -2.24, 1.37], "Ge100": [-1.8, -1.33, -1.79], "O168": [1.09, 0.52, -2.85], "Ge24": [-0.45, 2.09, 2.85], "O149": [-0.77, -1.55, -3.2], "Ge17": [2.24, -0.75, 2.79], "Ge3": [2.71, 2.48, -0.13], "Ge11": [0.88, 3.44, 1.25], "Ge128": [1.94, 2.04, -2.55], "O176": [-3.04, -0.22, -2.32], "Ge7": [-3.23, 2.16, 0.26], "Ge12": [3.62, 0.69, 1.34], "O174": [-2.1, 3.28, -0.58], "O160": [-2.52, -2.9, -1.41], "O178": [0.66, 3.15, -3.03], "Ge22": [-0.62, -3.7, 2.7]}}], "higher_forms_with_the_passivant": {"charge 0": {"r²SCAN": [{"eV_higher": 0.43, "net_spin_moment_mu_B": 0, "new_bonds_angstrom": {"Ge3–O168": 1.76, "Ge6–F194": 1.78, "Ge116–Ge128": 2.53}, "broken_bonds_angstrom": {"Ge3–Ge128": 3.43, "Ge116–O168": 3.91}}]}}, "run_times": ["r²SCAN relaxation in our DFT code, 21 runs (192 to 194 atoms): 111 to 1,134 s each on 16 vCPUs (AMD EPYC, Intel Xeon, Intel Xeon 6975P-C).", "search of the defect's forms with the learned potential PET-MAD, 5 runs (192 to 194 atoms): 124 to 207 s each on 16 vCPUs (AMD EPYC, Intel Xeon).", "r²SCAN single point with a search for lower states in our DFT code, 5 runs (192 to 194 atoms): 155 to 390 s each on 16 vCPUs (AMD EPYC, AMD EPYC 9755, Intel Xeon).", "r²SCAN rough single points on the proposed forms in our DFT code, 6 runs (192 to 194 atoms): 94 to 265 s each on 16 vCPUs (AMD EPYC, Intel Xeon).", "HSE06 relaxation in our DFT code, 4 runs (193 to 194 atoms): 228 to 725 s each on 32 vCPUs (AMD EPYC, Intel Xeon).", "HSE06 single point with a search for lower states in our DFT code, 4 runs (192 to 193 atoms): 40 to 51 s each on one H200.", "HSE06 relaxation in our DFT code, 3 runs (192 atoms): 18 to 32 s each on one H200.", "HISS single point with a search for lower states in our DFT code, 4 runs (192 to 193 atoms): 55 to 70 s each on one H200.", "TASK single point with a search for lower states in our DFT code, 4 runs (192 to 193 atoms): 150 to 564 s each on 16 vCPUs (AMD EPYC).", "r²SCAN relaxation in our DFT code, 3 runs (193 atoms): 12 to 13 s each on one H100.", "relaxations with a learned potential, and not DFT, 6 runs (193 to 194 atoms): 3 to 13 s each on one shared H100.", "r²SCAN single point with a search for lower states in our DFT code (193 atoms): 13 s on one H100.", "HSE06 relaxation in our DFT code (193 atoms): 18 s on one H100.", "HSE06 single point with a search for lower states in our DFT code (193 atoms): 43 s on one H100.", "HISS single point with a search for lower states in our DFT code (193 atoms): 58 s on one H100.", "HSE06 single point with a search for lower states in our DFT code, 2 runs (194 atoms): 1,454 to 1,840 s each on 32 vCPUs (Intel Xeon)."]}